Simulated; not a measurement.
{"formula": "CoFeSe2", "space_group": "P-4m2", "property": "one free layer's structure and bands, and the energy to peel it off the crystal", "method": {"name": "r²SCAN+rVV10, with HSE06 for the gap that is marked so", "program": "dft", "known_error": "Layers with moments or a Hubbard U are all but untested against measurement, and in our tests of r²SCAN+rVV10 on others its exfoliation energies lay within the wide scatter of measurements for three crystals and 35% under the one measurement for a fourth, the gaps of 11 monolayers were on average a fifth narrower than tunnelling spectra give on a substrate (which itself narrows them), and the ionisation energies of three dichalcogenides were within 0.15 eV of the usual values on a substrate, so that with the narrow gaps their affinities came out 0.4 to 0.6 eV too large, while wide-gap BN's ionisation energy was 1.5 eV too small. Those tests were all without HSE06."}, "notes": ["The gap is called direct or indirect in the zone of the layer's magnetic cell.", "X lies along the layer's a, and Y along its b.", "The layer is polar, so its ionisation energies and affinities are for its lower face and then its upper one, by the heights in its structure.", "The layer's values leave out spin–orbit coupling.", "The free layer keeps the order of spins that it has within the crystal, and no other was tried.", "The crystal's spins or orbitals distort it. The bulk structure given here averages that out, but the layer keeps it, and its strain and contacts are counted from the distorted crystal.", "The shortest contact between the crystal's layers is Se–Se.", "The layer was relaxed with about 14 Å of vacuum between its images, keeping its symmetry, and wasn't tested for distortions or unstable vibrations. Its cell is converged to about 0.3% by its stress, with any steps made between relaxations in fixed cells.", "The space group and the ground state are the bulk crystal's, as are the sizes of the errors in the later notes, though their warnings about the method hold for the layer too.", "The remaining notes are on the crystal's structure and ground state.", "r²SCAN's large moments can open a gap in a chalcogenide or pnictide of Fe, Co or Ni that is really a metal, as FeSe is, though a real gap may also be over twice as wide.", "r²SCAN+rVV10 can choose the wrong magnetic order, or give one to a crystal that really has none."], "caution": "Some of these results are doubtful; see the notes after them.", "structure": {"free_layer": {"layer_group_in_its_standard_setting": "pma2", "cell": {"a": 7.495, "b": 7.741, "gamma": 90.0}, "columns": ["element", "x", "y", "height_Å", "moment_within_its_sphere_μB"], "atoms": [["Co", 0.0, 0.0, 0.088, -1.88], ["Co", 0.0, 0.5, 0.088, -1.88], ["Co", 0.5, 0.0, 0.088, 1.88], ["Co", 0.5, 0.5, 0.088, 1.88], ["Fe", 0.2411, 0.25, -0.07, -3.2], ["Fe", 0.2589, 0.75, -0.07, 3.2], ["Fe", 0.7411, 0.25, -0.07, 3.2], ["Fe", 0.7589, 0.75, -0.07, -3.2], ["Se", 0.25, 0.0, -1.477, 0.0], ["Se", 0.25, 0.5, -1.477, 0.0], ["Se", 0.75, 0.0, -1.477, 0.0], ["Se", 0.75, 0.5, -1.477, 0.0], ["Se", 0.0126, 0.75, 1.477, -0.06], ["Se", 0.4874, 0.25, 1.477, 0.06], ["Se", 0.5126, 0.75, 1.477, 0.06], ["Se", 0.9874, 0.25, 1.477, -0.06]], "relaxed_in": "r²SCAN+rVV10"}, "bulk_crystal": {"cell": {"a": 3.819, "c": 5.555}, "sites": [["Co", "1a", 0, 0, 0], ["Fe", "1b", 0.5, 0.5, 0], ["Se", "2g", 0, 0.5, 0.2643]], "relaxed_in": "r²SCAN+rVV10", "starting_structure": "a calculated one from the Alexandria database"}}, "values": {"exfoliation_energy_meV_per_Å2": 21.7, "exfoliation_energy_meV_per_atom": 79, "layer_band_gap_eV": 0.81, "layer_gap_is_direct": null, "layer_least_direct_gap_eV": 0.82, "layer_least_direct_gap_at": "Γ", "layer_band_gap_hse06_eV": 1.76, "layer_ionisation_energy_eV": [5.37, 5.16], "layer_electron_affinity_eV": [4.56, 4.36], "layer_step_in_vacuum_level_eV": 0.21, "layer_magnetic_order": "antiferromagnetic", "layer_thickness_between_outermost_nuclei_Å": 2.95, "layer_strain_when_freed_percent": {"least": -0.3, "greatest": -0.2}, "layer_spacing_in_the_crystal_Å": 5.55, "shortest_contact_between_layers_Å": 3.72}, "ground_state": {"method": "r²SCAN+rVV10", "program": "dft", "energy_above_hull_meV_per_atom": 36, "magnetic_order": "antiferromagnetic"}, "notes_on_the_results": {"notes": ["The layer's gap comes out indirect, with its valence top at a point 0.3 of the way from Γ to X and its conduction bottom at Γ, but by under 0.1 eV, too little for the method to settle.", "In HSE06, by the DFT code, at the same positions and without spin–orbit coupling or a dipole correction, the layer's gap is 1.76 eV. The crystal's gap in HSE06 is 1.60 eV.", "The cell given is the layer's magnetic one, with 2 times the area of its chemical cell.", "The remaining notes are on the crystal's structure and ground state.", "Learned potentials relaxed some other structures of this formula and put them higher, and DFT didn't calculate them, so one may still be lower.", "In its magnetic order, a distortion strains the crystal by up to 1.7% and shifts atoms by up to 0.10 Å, which is averaged out in the structure that is given."]}, "run_times": {"this_property": ["r²SCAN+rVV10 single point, 7 runs (16 atoms, spin-polarised): from 21 s (16 k-points, cell with vacuum) to 45 s (112 k-points) on 16 vCPUs (AMD EPYC), summing to 3.8 min.", "r²SCAN+rVV10 relaxation in a fixed cell, 4 runs (16 atoms, 16 k-points, spin-polarised, cell with vacuum): from 20 s (3 steps) to 29 s (5 steps) on 16 vCPUs (AMD EPYC), summing to 96 s.", "r²SCAN+rVV10 single point with band energies, 2 runs (16 atoms, 20 k-points, spin-polarised, cell with vacuum): 70 s (bands at 23 k-points) and 2.0 min (bands at 57 k-points) on 16 vCPUs (AMD EPYC).", "HSE06 single point with band energies (16 atoms, 8 k-points, bands at 3 k-points, spin-polarised, cell with vacuum): 2.4 min on 32 vCPUs (AMD EPYC).", "HSE06 single point with band energies (16 atoms, 3×3×3 k-mesh, bands at 6 k-points, spin-polarised): 2.1 min on 16 vCPUs (AMD EPYC).", "Together these used 4.1 vCPU-hours."]}}